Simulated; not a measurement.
{"formula": "MgZnSe2", "space_group": "P-4m2", "property": "vacancy", "of": {"defect": "Se vacancy", "charge": 0}, "method": {"name": "r²SCAN+rVV10 supercell, relaxed in a fixed cell", "program": "dft", "known_error": "In 25 pure metals the vacancy's energy was 0.3 eV from the measured one on average and up to 1.1 eV off, and five vacancies other than O's in compounds with a gap were 0.2 to 1.1 eV too low; no alloy or metallic compound was checked, and of magnetic compounds only two oxides, whose O vacancies were 0.3 and 0.9 eV too high."}, "notes": ["It is in a supercell of 64 atoms that repeats every 11.6 Å.", "In the compound the chemical potential of Se is at most its element's, and wherever it is lower, the vacancy costs less by as much.", "Only the neutral defect was calculated, though in a crystal with a gap a charged one may cost less.", "The remaining notes are on the crystal's structure and ground state.", "The gap in r²SCAN+rVV10 is typically 20 to 30% too narrow, by our tests."], "caution": "The crystal's structure or ground state is in some doubt; see the notes after the results.", "structure": {"cell": {"a": 4.08, "c": 5.817}, "sites": [["Mg", "1a", 0, 0, 0], ["Zn", "1c", 0.5, 0.5, 0.5], ["Se", "2g", 0, 0.5, 0.2629]], "relaxed_in": "r²SCAN+rVV10", "starting_structure": "an ordered model of a disordered alloy, made by putting other elements into a structure from the Materials Project or the Crystallography Open Database and relaxing it with the learned potential PET-OMat"}, "values": {"formation_energy_with_its_atom_put_in_its_element_eV": 4.06, "the_same_with_no_atom_moved_eV": 4.68, "element_as": "trigonal Se (space group P3_121)", "change_of_net_moment_muB": 0.0}, "ground_state": {"method": "r²SCAN+rVV10", "program": "dft", "energy_above_hull_meV_per_atom": 30, "magnetic_order": "none"}, "notes_on_the_results": {"notes": ["Relaxing moves the nearest atoms: 2 Zn by between 0.73 Å inwards and 0.52 Å outwards; 2 Mg by 0.38 Å inwards on average. The distances that shorten by 0.4 Å or more, to under 3.6 Å, are 2 Mg–Zn from 4.10 to 3.05 Å and 1 Mg–Mg from 4.08 to 3.48 Å.", "The crystal's gap in r²SCAN+rVV10 is 2.43 eV, and the vacancy leaves 2.0 electrons in it, about 0.4 eV above the valence band.", "A learned potential (PET-OMat) gave DFT its first guess. It also pushed the atoms around this vacancy to look for other minima, and the lowest that it reached in that way led DFT to the form that counts. Such a search can miss a still lower one. Also relaxed: the same site from its first guess, 0.12 eV higher (its largest move is Zn's 0.50 Å and its shortest new contact is Zn–Zn at 3.18 Å).", "The remaining notes are on the crystal's structure and ground state.", "Another structure of this formula, one from Alexandria in space group Pna2_1, lies 6 meV per atom below the crystal."]}, "run_times": {"this_property": ["The learned potential PET-OMat, relaxations of a supercell with a vacancy (63 atoms, 1 defect position): 45 s on 16 vCPUs (AMD EPYC).", "r²SCAN+rVV10 relaxation in a fixed cell, 4 runs (4 k-points): from 31 s (63 atoms, 4 steps) to 1.7 min (63 atoms, 9 steps) on 16 vCPUs (AMD EPYC), summing to 3.6 min.", "r²SCAN+rVV10 single point, 9 runs (63 atoms): from 22 s (4 k-points) to 88 s (3×3×3 k-mesh) on 16 vCPUs (AMD EPYC), summing to 7.7 min.", "r²SCAN+rVV10 single point, 2 runs (4 atoms): 4 s (64 k-points) and 6 s (432 k-points) on 4 vCPUs.", "Together these used 3.2 vCPU-hours.", "Its runs, timed or not, include those on the perfect crystal, but not any shared ones behind its element's energy."]}}